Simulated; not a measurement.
{"formula": "Gd3NbO7", "space_group": "Cmcm", "property": "effective masses", "method": {"name": "r²SCAN without spin–orbit coupling or phonons, as the bare bands' conductivity masses, averaged over each edge's carriers at 300 K", "program": "The DFT code and BoltzTraP2 26.3.1", "known_error": "We have no test on magnets, whose masses depend strongly on the functional."}, "notes": ["A carrier's mass is the harmonic mean over directions.", "The distance to the next band is the least at one k-point, among the states within 0.1 eV of the edge.", "A density-of-states mass is that of one band with both spins which would hold as many carriers.", "Spin–orbit coupling on its heavy atoms can change the masses markedly.", "The moments are held in their order, which a real crystal may have lost at 300 K. Another order, even of nearly the same energy, can halve or double a heavy mass.", "Coordinates of k are in the reciprocal axes of the conventional cell.", "The remaining notes are on the crystal's structure and ground state.", "A crystal with this formula and space group has been made, but this one began from another, predicted structure, and needn't have the same arrangement of atoms.", "The gap in r²SCAN is typically 20 to 30% too narrow, by our tests.", "r²SCAN can choose the wrong magnetic order, or give one to a crystal that really has none."], "caution": "The crystal's structure or ground state is in some doubt; see the notes after the results.", "values": {"electron_mass_mₑ": 1.9, "electron_masses_by_direction_mₑ": {"along c": 0.76, "along a": 6.2, "along b": 12}, "electron_density_of_states_mass_mₑ": 2.1, "effective_density_of_conduction_states_at_300_K_per_cm3": 7.4e+19, "conduction_bottom_at": "Γ", "distance_to_the_next_conduction_band_of_its_spin_eV": 0.33, "distance_to_the_conduction_bottom_of_the_other_spin_eV": 0.1, "hole_mass_mₑ": 1.9, "hole_masses_by_direction_mₑ": {"along b": 1.2, "along a": 1.9, "along c": 3.9}, "hole_density_of_states_mass_mₑ": 1.3, "effective_density_of_valence_states_at_300_K_per_cm3": 3.9e+19, "valence_top_at": "zone-boundary point k = (1, 0, 0)", "distance_to_the_next_valence_band_of_its_spin_eV": 0.07, "distance_to_the_valence_top_of_the_other_spin_eV": 0.35}, "structure": {"cell": {"a": 10.696, "b": 7.357, "c": 7.545}, "sites": [["Gd", "4a", 0, 0, 0], ["Gd", "8g", 0.2278, 0.292, 0.25], ["Nb", "4b", 0, 0.5, 0], ["O", "4c", 0, 0.4233, 0.25], ["O", "8g", 0.1317, 0.0226, 0.25], ["O", "16h", 0.1281, 0.3093, 0.5361]], "relaxed_in": "r²SCAN", "starting_structure": "a calculated one from the Alexandria database"}, "ground_state": {"method": "r²SCAN", "program": "dft", "energy_above_hull_meV_per_atom": 16, "magnetic_order": "ferrimagnetic", "kind_of_order_is_decided_in_this_method": false}, "notes_on_the_results": {"notes": ["The remaining notes are on the crystal's structure and ground state.", "The crystal lies 16 meV per atom above another structure of this formula, one from the Materials Project in space group C222_1.", "The magnetic order is undecided, since the lowest states are too close to rank with confidence.", "The gap depends on the order: in r²SCAN and on the same k-points, another state, with opposed spins and no net moment, has a gap that is 0.24 eV wider."]}, "run_times": {"this_property": ["r²SCAN single point with band energies, 7 runs (22 atoms, 128 k-points, spin-polarised): from 29 s (bands at 42 k-points) to 62 s (bands at 160 k-points) on 16 vCPUs (AMD EPYC), summing to 5.9 min.", "BoltzTraP2, band interpolation and Boltzmann transport (22 atoms, 10 bands, 504 irreducible k-points): 8 s on 4 vCPUs (AMD EPYC).", "Together these used 95 vCPU-minutes."]}}